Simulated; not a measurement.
{"formula": "In2CrTe4", "space_group": "P-3m1", "property": "one free layer's structure and bands, and the energy to peel it off the crystal", "method": {"name": "r²SCAN+rVV10", "program": "dft", "known_error": "Layers with moments or a Hubbard U are all but untested against measurement, and in our tests of r²SCAN+rVV10 on others its exfoliation energies lay within the wide scatter of measurements for three crystals and 35% under the one measurement for a fourth, and of gapless layers only graphene has been compared, whose work function it put 0.3 eV too low."}, "notes": ["The layer's values leave out spin–orbit coupling.", "The free layer keeps the order of spins that it has within the crystal, and no other was tried.", "r²SCAN can give a metal moments that the real one lacks, so the layer's may be false, and so may the bands that it has with them.", "The shortest contact between the crystal's layers is Te–Te.", "The layer was relaxed with about 14 Å of vacuum between its images, keeping its symmetry, and wasn't tested for distortions or unstable vibrations. Its cell is converged to about 0.3% by its stress, with any steps made between relaxations in fixed cells.", "The space group and the ground state are the bulk crystal's, as are the sizes of the errors in the later notes, though their warnings about the method hold for the layer too.", "The remaining notes are on the crystal's structure and ground state.", "r²SCAN+rVV10 can give a metal moments that are too large, or that the real one lacks, and can choose the wrong order."], "caution": "The crystal's structure or ground state is in some doubt; see the notes after the results.", "structure": {"free_layer": {"layer_group_in_its_standard_setting": "p-3m1", "cell": {"a": 4.301, "b": 4.301, "gamma": 120.0}, "columns": ["element", "x", "y", "height_Å", "moment_within_its_sphere_μB"], "atoms": [["In", 0.3333, 0.6667, -4.145, 0.03], ["In", 0.6667, 0.3333, 4.145, 0.03], ["Cr", 0.0, 0.0, 0.0, 3.75], ["Te", 0.6667, 0.3333, -5.519, 0.03], ["Te", 0.3333, 0.6667, -1.384, -0.11], ["Te", 0.6667, 0.3333, 1.384, -0.11], ["Te", 0.3333, 0.6667, 5.519, 0.03]], "relaxed_in": "r²SCAN+rVV10"}, "bulk_crystal": {"cell": {"a": 4.301, "c": 14.388}, "sites": [["In", "2d", "1/3", "2/3", 0.2885], ["Cr", "1a", 0, 0, 0], ["Te", "2d", "1/3", "2/3", 0.096], ["Te", "2d", "1/3", "2/3", 0.6159]], "relaxed_in": "r²SCAN+rVV10", "starting_structure": "a calculated one, made by putting other elements into a structure from the Materials Project or the Crystallography Open Database and relaxing it with the learned potential PET-OMat"}}, "values": {"exfoliation_energy_meV_per_Å2": 16.2, "exfoliation_energy_meV_per_atom": 37, "layer_band_gap_eV": 0.0, "layer_states_at_fermi_level_per_eV_per_atom": 0.22, "layer_gap_of_one_spin_eV": 1.3, "layer_work_function_eV": 3.93, "layer_magnetic_order": "ferromagnetic", "layer_net_moment_μB_per_formula_unit": 4.0, "layer_thickness_between_outermost_nuclei_Å": 11.04, "layer_strain_when_freed_percent": 0.0, "layer_spacing_in_the_crystal_Å": 14.39, "shortest_contact_between_layers_Å": 4.16}, "ground_state": {"method": "r²SCAN+rVV10", "program": "dft", "energy_above_hull_meV_per_atom": 38, "magnetic_order": "ferromagnetic", "kind_of_order_is_decided_in_this_method": false}, "notes_on_the_results": {"notes": ["The layer is a half-metal, whose Fermi level lies in the gap of one spin.", "The remaining notes are on the crystal's structure and ground state.", "The magnetic order is undecided, since the lowest states are too close to rank with confidence."]}, "run_times": {"this_property": ["r²SCAN+rVV10 single point, 6 runs (7 atoms, spin-polarised): from 7 s (169 k-points, cell with vacuum) to 50 s (845 k-points) on 16 vCPUs (AMD EPYC), summing to 2.0 min.", "r²SCAN+rVV10 relaxation in a fixed cell (7 atoms, 169 k-points, spin-polarised, cell with vacuum, 4 steps): 13 s on 16 vCPUs (AMD EPYC).", "r²SCAN+rVV10 single point with band energies, 2 runs (7 atoms, 169 k-points, spin-polarised, cell with vacuum): 9 s (bands at 8 k-points) and 18 s (bands at 77 k-points) on 16 vCPUs (AMD EPYC).", "Together these used 43 vCPU-minutes."]}}